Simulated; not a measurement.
{"formula": "C16H14CoN8", "space_group": "P2_1/c", "property": "Bader charges", "method": {"name": "r²SCAN+rVV10, with Bader's analysis of the density", "program": "our DFT code", "known_error": "In our tests on over 100 crystals, our DFT code's and VASP's mean charges of an element differed by 0.01 e in the median, and by about 0.3 e at most, in perchlorates, where our DFT code's match a calculation with all the electrons."}, "notes": ["Sites are numbered by element in the order of the structure's list, and are given only where an element's atoms differ by 0.05 e or more.", "A Bader charge is not an oxidation state: in a salt it's usually smaller, and in an alloy it also counts how the atoms share the space.", "Our own script averages the atoms' charges, and gives any maximum of the density on a bond between two like atoms of a non-metal or metalloid to those atoms.", "The remaining notes are on the crystal's structure and ground state.", "Without a U, the gap in r²SCAN+rVV10 of a compound with moments on an open d shell can be several times too narrow.", "r²SCAN+rVV10 can choose the wrong magnetic order, or give one to a crystal that really has none."], "caution": "The crystal's structure or ground state is in some doubt; see the notes after the results.", "values": {"mean_charges_e": {"Co": 1.44, "C": 0.56, "N": -1.41, "H": 0.06}, "charges_of_unlike_sites_e": {"C1": 0.54, "C2": 1.75, "C3": 1.74, "C4": -0.02, "C5": 0.53, "C6": 0.0, "C7": -0.03, "C8": -0.02, "N1": -1.41, "N2": -1.4, "N3": -1.34, "N4": -1.5, "H1": 0.1, "H2": 0.06, "H3": 0.08, "H4": 0.03, "H5": 0.04, "H6": 0.04, "H7": 0.08}, "mean_basin_volumes_Å3": {"Co": 8.9, "C": 9.8, "N": 17.5, "H": 6.7}}, "structure": {"cell": {"a": 8.95, "b": 12.81, "c": 7.273, "beta": 101.58}, "sites": [["Co", "2a", 0, 0, 0], ["C", "4e", 0.1032, 0.2262, 0.0387], ["C", "4e", 0.1681, 0.5984, 0.8929], ["C", "4e", 0.1813, 0.596, 0.205], ["C", "4e", 0.1985, 0.1886, 0.5837], ["C", "4e", 0.3032, 0.112, 0.1183], ["C", "4e", 0.3542, 0.2041, 0.6502], ["C", "4e", 0.4059, 0.1929, 0.1666], ["C", "4e", 0.4619, 0.1148, 0.6995], ["N", "4e", 0.1166, 0.5769, 0.7372], ["N", "4e", 0.1448, 0.5706, 0.3439], ["N", "4e", 0.1539, 0.1278, 0.0558], ["N", "4e", 0.2331, 0.6276, 0.0605], ["H", "4e", 0.0185, 0.735, 0.5121], ["H", "4e", 0.1509, 0.1104, 0.5697], ["H", "4e", 0.3391, 0.0312, 0.1296], ["H", "4e", 0.4079, 0.0505, 0.76], ["H", "4e", 0.497, 0.0856, 0.5731], ["H", "4e", 0.4351, 0.6387, 0.702], ["H", "4e", 0.5254, 0.1761, 0.2198]], "relaxed_in": "r²SCAN+rVV10", "starting_structure": "a measured one from the Crystallography Open Database"}, "ground_state": {"method": "r²SCAN+rVV10", "program": "our DFT code", "energy_above_hull_meV_per_atom": 227, "magnetic_order": "ferromagnetic", "kind_of_order_is_decided_in_this_method": false}, "notes_on_the_results": {"notes": ["The basins leave out 2% of the cell, where the density is under 0.001 electrons per bohr³.", "The remaining notes are on the crystal's structure and ground state.", "The magnetic order is undecided, since the lowest states are too close to rank with confidence. The spins lie 7.3 Å or more apart and hardly couple, so they would be paramagnetic at all but the lowest temperatures.", "The gap depends on the order: in r²SCAN+rVV10 and on the same k-points, another state, with opposed spins and no net moment, has a gap that is 0.25 eV wider."]}, "run_times": {"this_property": ["Our DFT code, r²SCAN+rVV10 single point with Bader charges (78 atoms, 48 k-points, spin-polarised): 6.6 min on 32 vCPUs (AMD EPYC)."]}}